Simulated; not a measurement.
{"formula": "AgP15", "space_group": "P-1", "property": "Seebeck coefficient against doping and temperature", "of": {"carriers": "holes"}, "method": {"name": "Boltzmann equation at a constant relaxation time, on r²SCAN's bands with spin–orbit coupling and without rVV10", "program": "The DFT code and BoltzTraP2 26.3.1", "known_error": "In our only tests with gaps over 1 eV in r²SCAN, on three oxides and TiCoSb, whose gaps reach 2.2 eV, it fell short of all 14 measured coefficients, typically by a third. Our checks add no k-points between the lines that a note describes, so a value can occasionally be off by several times what they show, above all where many bands cross near an edge, as in a supercell."}, "notes": ["Each mass is that of one parabolic band with as many holes and the same conductivity or Seebeck coefficient. Those are of the holes alone, and count the undoped crystal's own among them.", "While one sign of carrier conducts, the coefficient depends on how the relaxation time changes with energy, and not on its length. The second set of values has scattering in proportion to the density of states, which in doped crystals missed measurements by more, nearly always falling short, and sometimes had the wrong sign.", "The highest power factor is sought among the dopings of 10¹⁷ to 10²¹ per cm³ that give the coefficient the carriers' own sign, and leave the Fermi level within 0.5 eV of the gap.", "Doping only moves the Fermi level in the static crystal's bands, which is crude at 10²¹ per cm³. Phonon drag and polarons are left out, and whether the crystal can be so doped or so heated isn't calculated.", "The remaining notes are on the crystal's structure and ground state.", "The gap in r²SCAN+rVV10 is typically 20 to 30% too narrow, by our tests."], "caution": "Some of these results are doubtful; see the notes after them.", "values": {"net_doping_per_cm3": [1e+18, 1e+19, 1e+20, 1e+21], "seebeck_coefficient_microvolt_per_K": {"300 K": [583, 386, 200, 38], "600 K": [656, 458, 261, 65], "900 K": [640, 488, 290, 91]}, "seebeck_coefficient_with_scattering_by_density_of_states_microvolt_per_K": {"300 K": [512, 316, 138, 36], "600 K": [614, 417, 225, 61], "900 K": [602, 463, 268, 83]}, "seebeck_coefficient_by_axis_microvolt_per_K": {"best conducting": {"300 K": [586, 389, 202, 33], "600 K": [654, 455, 258, 56], "900 K": [650, 480, 282, 78]}, "second": {"300 K": [582, 385, 198, 45], "600 K": [660, 462, 266, 73], "900 K": [654, 494, 296, 93]}, "third": {"300 K": [554, 357, 174, 35], "600 K": [659, 461, 269, 138], "900 K": [397, 555, 368, 221]}}, "conductivity_over_relaxation_time_1e18_per_ohm_m_s": {"300 K": [0.034, 0.33, 3.2, 21], "600 K": [0.025, 0.25, 2.5, 17], "900 K": [0.022, 0.2, 2.0, 15]}, "conductivity_over_relaxation_time_by_axis_1e18_per_ohm_m_s": {"best conducting": {"300 K": [0.062, 0.62, 5.9, 39], "600 K": [0.047, 0.47, 4.5, 32], "900 K": [0.039, 0.37, 3.5, 26]}, "second": {"300 K": [0.035, 0.35, 3.3, 22], "600 K": [0.027, 0.27, 2.6, 19], "900 K": [0.023, 0.22, 2.1, 16]}, "third": {"300 K": [0.0037, 0.037, 0.32, 1.6], "600 K": [0.0024, 0.024, 0.23, 1.7], "900 K": [0.003, 0.023, 0.22, 2.2]}}, "undoped_seebeck_coefficient_microvolt_per_K": {"600 K": 85, "900 K": 74}, "undoped_seebeck_coefficient_with_scattering_by_density_of_states_microvolt_per_K": {"600 K": -257, "900 K": -23}, "undoped_seebeck_coefficient_by_axis_microvolt_per_K": {"best conducting": {"600 K": 427, "900 K": 268}, "second": {"600 K": 245, "900 K": 172}, "third": {"600 K": -969, "900 K": -628}}, "undoped_conductivity_over_relaxation_time_1e18_per_ohm_m_s": {"600 K": 9e-05, "900 K": 0.0069}, "undoped_conductivity_over_relaxation_time_by_axis_1e18_per_ohm_m_s": {"best conducting": {"600 K": 0.00013, "900 K": 0.01}, "second": {"600 K": 8.4e-05, "900 K": 0.0068}, "third": {"600 K": 5.5e-05, "900 K": 0.0038}}, "undoped_carriers_of_each_sign_per_cm3": {"600 K": 1900000000000000.0, "900 K": 1.9e+17}, "fermi_level_below_the_valence_band_top_eV": {"300 K": [-0.11, -0.05, 0.02, 0.15], "600 K": [-0.28, -0.16, -0.04, 0.14], "900 K": [-0.47, -0.29, -0.11, 0.12]}, "conductivity_mass_in_electron_masses": {"300 K": [0.84, 0.85, 0.89, 1.3], "600 K": [1.1, 1.1, 1.1, 1.6], "900 K": [1.4, 1.4, 1.4, 1.9]}, "seebeck_mass_in_electron_masses": {"300 K": [2.0, 2.0, 2.1, 1.3], "600 K": [1.8, 1.8, 1.7, 1.1], "900 K": [1.5, 1.5, 1.5, 1.1]}, "highest_power_factor_over_relaxation_time_1e10_W_per_m_K2_s": {"300 K": 13, "600 K": 19, "900 K": 21}, "doping_at_that_power_factor_per_cm3": {"300 K": 2e+20, "600 K": 3e+20, "900 K": 3e+20}, "seebeck_coefficient_at_that_power_factor_microvolt_per_K": {"300 K": 157, "600 K": 183, "900 K": 191}, "gap_of_these_bands_eV": 1.18}, "structure": {"cell": {"a": 6.986, "b": 8.995, "c": 11.19, "alpha": 100.17, "beta": 99.13, "gamma": 106.04}, "sites": [["Ag", "2i", 0.1678, 0.2753, 0.5006], ["P", "2i", 0.0398, 0.8372, 0.3475], ["P", "2i", 0.0568, 0.4526, 0.2275], ["P", "2i", 0.1099, 0.2362, 0.8538], ["P", "2i", 0.1206, 0.6518, 0.6434], ["P", "2i", 0.1682, 0.8271, 0.0722], ["P", "2i", 0.1813, 0.4949, 0.9027], ["P", "2i", 0.1966, 0.0772, 0.1479], ["P", "2i", 0.2447, 0.6856, 0.3464], ["P", "2i", 0.2684, 0.0797, 0.3506], ["P", "2i", 0.2797, 0.8825, 0.7758], ["P", "2i", 0.3668, 0.5487, 0.6286], ["P", "2i", 0.4112, 0.7758, 0.2101], ["P", "2i", 0.4591, 0.5674, 0.8263], ["P", "2i", 0.449, 0.9979, 0.651], ["P", "2i", 0.4857, 0.177, 0.095]], "relaxed_in": "r²SCAN+rVV10", "starting_structure": "a calculated one from the Materials Project"}, "ground_state": {"method": "r²SCAN+rVV10", "program": "dft", "energy_above_hull_meV_per_atom": 6, "magnetic_order": "none"}, "notes_on_the_results": {"notes": ["The undoped crystal's own electrons and holes change the coefficient by 10 μV/K or more up to 10¹⁸ per cm³ at 900 K, and the second set's often at heavier doping and lower temperature too. Those values hang on the gap, and on giving electrons and holes the same relaxation time. r²SCAN usually makes a gap too narrow. HSE06 gives these bands a gap of 1.64 eV.", "The bands have a gap of 1.18 eV, against a gap of 1.18 eV without spin–orbit coupling.", "Within 0.3 eV of their top, the valence bands have maxima at a point near k = (0.02, 0.35, 0.33) (2 valleys) and at a point near k = (0.07, 0.19, −0.19) (2 valleys, 0.30 eV lower). Here k is in the reciprocal axes of the conventional cell. Valleys with a barrier of under 15 meV between them count as one. Where two bands cross, the interpolation can make the crossing look like a valley.", "The sums count the calculated bands' states within 1.2 eV of the band edges, with BoltzTraP2's limit on the Fermi function's argument (fd._FD_XMAX) set to 60. For the second set, our script finds the mean squared velocity at each energy in bins of 0.005 meV, on up to eight randomly shifted k-meshes.", "BoltzTraP2 interpolated the bands from 1,540 k-points that symmetry leaves distinct, and misses further points near the edges by about 1 meV. The crystal's lattice planes lie up to 10.7 Å apart, so each k-point near a band edge was put on a line of 12 across the zone, at right angles to those planes. As a check, the sums were repeated with lines of half as many, and with a Fourier series that is smoother from one line to the next, each time with other random shifts. That changes the given tables of Seebeck coefficients and conductivities by 3% or less, with a coefficient's size taken as at least 86 μV/K and at most 500.", "The undoped values hang on the gap, and the coefficient above all on the assumption that electrons and holes have the same relaxation time. At 600 and 900 K the two sets disagree even in its sign, so the bands alone don't settle it. At 600 K they hold only for a perfect crystal, since a real one's defects can outnumber so few carriers. At 300 K so few carriers cross the gap that they aren't given.", "The values without an axis are for grains of all orientations side by side. In so low a symmetry the axes are the conductivity's principal ones, which are found anew at each doping and temperature. It can conduct under 5% as well along the third as it does at best, so the coefficient there is of little use, and a few carriers of the other sign can set it."]}, "run_times": {"this_property": ["r²SCAN single point (32 atoms, 18 k-points): 20 s on 4 vCPUs (Intel Xeon 6975P-C).", "r²SCAN single point (32 atoms, 72 k-points): 11 s on 16 vCPUs (AMD EPYC).", "r²SCAN single point with band energies, 3 runs (32 atoms, 18 k-points): from 8 s (bands at 15 k-points) to 38 s (bands at 78 k-points) on 16 vCPUs, summing to 63 s.", "r²SCAN single point with band energies (32 atoms, 18 k-points, bands at 30 k-points): 3 s on one H100 GPU.", "r²SCAN single point with band energies (32 atoms, 18 k-points, bands at 15 k-points): 80 s on 4 vCPUs (AMD EPYC 7R43).", "r²SCAN+SOC single point with band energies, 5 runs (32 atoms, 18 k-points): from 47 s (bands at 37 k-points) to 2.2 min (bands at 138 k-points) on 16 vCPUs (AMD EPYC), summing to 9.4 min.", "r²SCAN+SOC single point with band energies, 6 runs (32 atoms, 18 k-points, bands at 170 k-points): 2.9 to 8.1 min each on 16 vCPUs (Intel Xeon), summing to 29 min.", "BoltzTraP2, band interpolation and Boltzmann transport, 3 runs (32 atoms, 19 bands): from 21 s (1,540 irreducible k-points) to 27 s (1,354 irreducible k-points) on 4 vCPUs (AMD EPYC), summing to 73 s.", "BoltzTraP2, band interpolation and search for valleys (32 atoms, 19 bands, 526 irreducible k-points): 4 s on 4 vCPUs (AMD EPYC).", "Together these used 11 vCPU-hours and 3 s of an H100."]}}